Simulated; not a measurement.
{"material": "amorphous SiO₂/largely crystalline HfO₂ with an oxide layer of Be, at 3.6×10¹⁴ cations/cm²", "family": "thinner and thicker dipole layers between amorphous silica and largely crystalline hafnia", "design": {"dopant": "Be", "codopant": null, "share": 50, "cations": 4}, "added_cations_1e14_per_cm2": {"Be": 3.63}, "method": "Learned potentials made this structure. NEP89 quenched the two films, and PET-MAD relaxed them, and then, with every mass set to 25 u, melted the middle of the stack at 5000 K, held it at 3200 K for 4.5 ps, cooled it to 1400 K in 9 ps and then to 100 K, and relaxed it. r²SCAN at 500 eV (PAW, Γ point, dipole correction) then relaxed it for up to 12 steps, towards 0.12 eV/Å. Atoms tagged 0 stayed where the potentials put them, and those tagged 2 moved as one body. The undoped stacks' and crystalline oxides' values were calculated beforehand in the DFT code, with the same PAW files. A threshold shift is the vacuum step of a blank, which is the same stack with a layer of HfO₂, less this stack's. The blank's layer has as many cations as this one. What HSE06 adds to the blank is taken from a blank with eight. No cell was tested for whether bonds still join the silica to the hafnia.", "check_against_measurements": "At this dose the method failed its check. With La, Al and Y, mean shifts from the blank were 0.165 V off, where predicting no shift gives 0.166, though the three came out in the measured order. From the stack with no layer, which wasn't the check's zero, they were 0.05 V off. The measured values were interpolated or scaled from other doses, and the other elements and quantities are unchecked at this one. No measured shift was compared for Be.", "limits": "There is no silicon channel, gate metal or fixed charge, and the layer was put at the interface by hand. The potentials have no explicit long-range electrostatics. PET-MAD's energies favour large dipoles more than r²SCAN's do, so it probably exaggerates differences between layers. The slab's free faces can set its gap. The melt's height is fixed by an assumed volume for each oxide, which the added thickness mostly repeats.", "note": "This is one small glass. Its step scatters from glass to glass by 0.6 to 1.2 V, depending on the layer, so only the mean of many is a prediction. A state's shares are as the DFT code divides it among the atoms, and another division would give other shares.", "zero_of_the_shifts": "The blank only adds HfO₂ to HfO₂, which should shift nothing, yet its vacuum step lies 0.21 ± 0.05 V from that of the stack with no layer, for an unknown cause. So the zero of these shifts is unsure by about that much, and those from the blank were mostly more negative than the measured ones.", "threshold_shift_of_all_cells_V": {"mean": 0.007, "standard_error": 0.064, "cells": 128, "mean_from_the_stack_with_no_layer": 0.22}, "r2SCAN": {"vacuum_step_hafnia_less_silica_eV": -1.046, "slab_gap_eV": 4.061, "highest_filled_state_shares": {"O": 0.95, "Si": 0.0, "Hf": 0.05, "Be": 0.0}, "lowest_empty_state_shares": {"O": 0.46, "Si": 0.03, "Hf": 0.5, "Be": 0.01}, "threshold_shift_V": -0.909, "largest_force_left_eV_per_angstrom": 0.08, "dopants": {"Be": {"effective_coordination_number": 3.01, "oxygen_bond_angstrom": 1.581, "share_of_its_oxygens_on_Si": 0.54, "share_of_its_oxygens_on_Hf": 0.85}}, "Si_O_Si_bridges": 38, "oxygens_on_one_Si": 20, "O_O_bonds": 0}, "structure_from_the_learned_potentials": {"cell_angstrom": [10.5, 10.5, 27.0], "elements": "O O O O O Si O Si O O O O Si O Si O Si O Si O O O O Si O Si Si Si O Si O O O Si O Si Si O Si Si O O Si O O Si O Si O O O O O O O Si Si O O O O Si O O O O O O Si O O Si O O O O Hf O Hf Hf Hf Hf O O O O O O O Hf O O O O O O Hf O Hf Hf O O O O O O Hf O O O O Hf O Hf O O O Hf O Hf O O O O Hf O O O O O Hf Hf Hf O O Hf Hf O O Hf O Hf Hf Hf O O Be Be Be O O Be", "tags": "11101000101010011001111111101001000111111101001000110011101000000100001011211122222121222121112122121111212211212121222222112212221211111211211211111111", "positions_angstrom": [[4.253, 2.193, 9.82], [2.543, 7.476, 9.684], [4.95, 7.599, 10.482], [7.817, 4.798, 7.967], [0.421, 4.388, 12.027], [1.522, 1.25, 6.217], [5.402, 3.393, 7.71], [4.64, 0.647, 6.348], [2.793, 1.184, 13.98], [2.52, 8.545, 5.397], [4.071, 5.046, 9.687], [1.077, 5.396, 6.697], [4.349, 0.65, 9.393], [9.558, 6.74, 7.929], [8.636, 4.002, 6.811], [9.538, 1.001, 9.458], [3.698, 6.541, 10.389], [3.071, 0.876, 6.103], [10.462, 2.067, 8.57], [4.006, 9.257, 12.349], [1.071, 8.796, 13.275], [7.405, 6.228, 9.984], [2.23, 2.511, 11.728], [9.831, 5.488, 11.547], [10.24, 1.806, 11.865], [10.102, 8.494, 12.668], [5.239, 8.974, 11.326], [1.106, 8.886, 6.114], [8.357, 5.012, 12.129], [4.436, 5.568, 5.715], [0.708, 10.421, 5.654], [0.662, 2.985, 9.718], [4.964, 9.688, 5.714], [10.241, 6.297, 6.509], [1.336, 2.779, 5.611], [9.766, 9.743, 17.099], [3.205, 2.386, 12.986], [7.813, 1.085, 11.592], [6.347, 0.332, 15.131], [9.332, 0.714, 11.075], [3.301, 6.018, 11.872], [9.749, 5.3, 9.941], [2.011, 4.146, 6.243], [9.681, 9.698, 11.601], [1.316, 8.785, 7.741], [4.153, 4.334, 8.195], [4.707, 2.419, 12.342], [5.995, 3.208, 6.186], [0.04, 7.7, 5.731], [4.352, 5.691, 7.336], [10.13, 7.022, 11.94], [0.638, 2.642, 15.244], [7.597, 3.036, 6.08], [9.241, 5.176, 5.842], [2.975, 10.214, 9.335], [0.756, 2.948, 11.32], [6.956, 5.398, 11.329], [9.753, 3.099, 7.552], [6.647, 9.042, 12.101], [5.626, 4.54, 5.321], [3.855, 8.33, 7.635], [4.02, 8.399, 6.006], [4.667, 7.1, 5.27], [5.421, 1.825, 5.582], [1.115, 1.322, 7.762], [5.329, 10.3, 10.366], [2.792, 3.655, 7.597], [5.012, 0.698, 7.932], [2.661, 8.774, 8.658], [3.067, 4.83, 5.201], [6.426, 0.85, 13.572], [8.626, 5.834, 8.897], [6.161, 9.23, 15.089], [2.512, 0.543, 17.906], [2.315, 2.07, 21.797], [9.159, 3.351, 17.427], [4.205, 6.393, 17.449], [5.77, 3.889, 14.171], [7.564, 8.468, 21.37], [2.313, 5.882, 20.275], [0.564, 8.469, 21.373], [0.564, 3.218, 21.372], [7.565, 6.995, 19.982], [0.319, 8.553, 17.225], [0.564, 9.72, 19.788], [6.014, 6.077, 12.447], [0.565, 1.747, 19.983], [5.815, 7.323, 21.796], [0.565, 4.47, 19.79], [4.366, 5.56, 13.478], [9.312, 9.762, 21.744], [6.352, 3.843, 11.129], [1.055, 4.436, 17.326], [3.808, 7.187, 14.373], [9.313, 2.07, 21.796], [9.46, 5.745, 18.143], [4.065, 8.468, 21.374], [7.563, 1.745, 19.982], [4.245, 10.072, 17.52], [5.813, 5.882, 20.274], [7.707, 0.812, 15.822], [8.406, 2.896, 14.204], [3.009, 2.704, 16.373], [6.408, 3.388, 17.009], [2.314, 7.321, 21.799], [7.556, 6.137, 15.971], [5.813, 0.632, 20.272], [9.314, 7.321, 21.798], [4.646, 8.208, 17.187], [3.97, 5.057, 15.942], [4.062, 4.468, 19.791], [0.629, 6.598, 17.272], [7.564, 9.719, 19.787], [2.93, 8.878, 13.906], [4.062, 9.718, 19.789], [5.052, 1.037, 15.849], [2.312, 9.763, 21.747], [2.313, 0.633, 20.273], [0.564, 6.996, 19.983], [9.314, 0.633, 20.271], [5.814, 2.072, 21.797], [5.813, 4.514, 21.749], [2.974, 9.771, 15.711], [1.093, 6.142, 15.429], [7.564, 3.217, 21.373], [4.064, 1.746, 19.984], [9.073, 0.284, 18.156], [4.064, 6.994, 19.986], [7.562, 4.469, 19.789], [2.311, 4.513, 21.749], [7.602, 4.857, 17.549], [9.314, 5.882, 20.274], [7.671, 7.955, 15.243], [3.088, 3.836, 13.817], [6.043, 0.18, 18.157], [1.96, 1.031, 15.937], [4.923, 3.151, 15.847], [9.313, 4.511, 21.746], [10.435, 0.336, 16.039], [9.208, 2.137, 15.827], [5.814, 9.763, 21.746], [1.824, 4.254, 15.55], [6.943, 2.766, 12.936], [4.064, 3.217, 21.374], [9.019, 8.379, 13.894], [8.337, 8.925, 16.828], [4.956, 2.964, 10.893], [10.39, 4.127, 18.228], [7.53, 10.136, 18.239], [5.918, 5.824, 18.196], [2.38, 6.486, 18.176], [6.973, 10.484, 12.332]]}, "structure_after_r2SCAN": {"cell_angstrom": [10.5, 10.5, 27.0], "elements": "O O O O O Si O Si O O O O Si O Si O Si O Si O O O O Si O Si Si Si O Si O O O Si O Si Si O Si Si O O Si O O Si O Si O O O O O O O Si Si O O O O Si O O O O O O Si O O Si O O O O Hf O Hf Hf Hf Hf O O O O O O O Hf O O O O O O Hf O Hf Hf O O O O O O Hf O O O O Hf O Hf O O O Hf O Hf O O O O Hf O O O O O Hf Hf Hf O O Hf Hf O O Hf O Hf Hf Hf O O Be Be Be O O Be", "tags": "11101000101010011001111111101001000111111101001000110011101000000100001011211122222121222121112122121111212211212121222222112212221211111211211211111111", "positions_angstrom": [[4.27, 2.2, 9.804], [2.56, 7.492, 9.7], [4.993, 7.615, 10.451], [7.817, 4.798, 7.967], [0.465, 4.347, 12.005], [1.522, 1.25, 6.217], [5.402, 3.393, 7.71], [4.64, 0.647, 6.348], [2.92, 1.213, 13.922], [2.52, 8.545, 5.397], [4.068, 5.07, 9.679], [1.077, 5.396, 6.697], [4.352, 0.653, 9.388], [9.558, 6.74, 7.929], [8.636, 4.002, 6.811], [9.566, 0.981, 9.43], [3.73, 6.564, 10.391], [3.071, 0.876, 6.103], [10.462, 2.067, 8.57], [4.104, 9.273, 12.333], [1.201, 8.74, 13.174], [7.447, 6.266, 9.985], [2.324, 2.523, 11.681], [9.875, 5.436, 11.513], [10.364, 1.731, 11.84], [10.224, 8.459, 12.592], [5.314, 8.989, 11.288], [1.106, 8.886, 6.114], [8.397, 4.933, 12.09], [4.436, 5.568, 5.715], [0.708, 10.421, 5.654], [0.683, 2.976, 9.706], [4.964, 9.688, 5.714], [10.241, 6.297, 6.509], [1.336, 2.779, 5.611], [9.979, 9.802, 17.009], [3.327, 2.407, 12.921], [7.922, 1.08, 11.549], [6.522, 0.372, 15.086], [9.427, 0.671, 11.04], [3.375, 6.081, 11.898], [9.751, 5.249, 9.912], [2.011, 4.146, 6.243], [9.789, 9.648, 11.518], [1.316, 8.785, 7.741], [4.153, 4.334, 8.195], [4.828, 2.401, 12.292], [5.995, 3.208, 6.186], [0.04, 7.7, 5.731], [4.352, 5.691, 7.336], [10.167, 6.969, 11.899], [0.794, 2.706, 15.199], [7.597, 3.036, 6.08], [9.241, 5.176, 5.842], [2.98, 10.215, 9.336], [0.834, 2.915, 11.301], [7.004, 5.389, 11.291], [9.753, 3.099, 7.552], [6.734, 9.071, 12.035], [5.626, 4.54, 5.321], [3.855, 8.33, 7.635], [4.02, 8.399, 6.006], [4.667, 7.1, 5.27], [5.421, 1.825, 5.582], [1.115, 1.322, 7.762], [5.364, 10.311, 10.328], [2.792, 3.655, 7.597], [5.012, 0.698, 7.932], [2.661, 8.774, 8.658], [3.067, 4.83, 5.201], [6.583, 0.895, 13.535], [8.626, 5.834, 8.897], [6.327, 9.274, 15.057], [2.723, 0.635, 17.826], [2.544, 2.196, 21.696], [9.376, 3.43, 17.359], [4.418, 6.45, 17.332], [5.922, 3.872, 14.104], [7.793, 8.593, 21.27], [2.542, 6.007, 20.174], [0.793, 8.594, 21.272], [0.793, 3.343, 21.272], [7.794, 7.12, 19.882], [0.558, 8.642, 17.165], [0.792, 9.845, 19.687], [6.102, 6.092, 12.416], [0.794, 1.872, 19.882], [6.044, 7.448, 21.696], [0.794, 4.595, 19.689], [4.483, 5.589, 13.465], [9.541, 9.887, 21.643], [6.404, 3.855, 11.046], [1.259, 4.535, 17.243], [4.008, 7.24, 14.383], [9.542, 2.196, 21.695], [9.675, 5.835, 18.038], [4.294, 8.593, 21.273], [7.792, 1.87, 19.881], [4.448, 10.138, 17.446], [6.042, 6.007, 20.174], [7.882, 0.842, 15.773], [8.561, 2.914, 14.164], [3.185, 2.774, 16.286], [6.638, 3.437, 16.93], [2.543, 7.446, 21.698], [7.734, 6.178, 15.882], [6.042, 0.758, 20.171], [9.543, 7.446, 21.697], [4.847, 8.27, 17.129], [4.177, 5.096, 15.826], [4.291, 4.593, 19.69], [0.856, 6.682, 17.169], [7.792, 9.844, 19.686], [3.043, 8.866, 13.881], [4.291, 9.843, 19.688], [5.225, 1.091, 15.788], [2.54, 9.888, 21.646], [2.542, 0.758, 20.172], [0.793, 7.121, 19.883], [9.543, 0.758, 20.17], [6.043, 2.197, 21.696], [6.042, 4.639, 21.648], [3.139, 9.811, 15.653], [1.329, 6.222, 15.332], [7.793, 3.342, 21.272], [4.293, 1.871, 19.883], [9.288, 0.386, 18.036], [4.292, 7.12, 19.886], [7.791, 4.594, 19.689], [2.54, 4.638, 21.649], [7.809, 4.922, 17.479], [9.543, 6.007, 20.173], [7.843, 8.003, 15.194], [3.218, 3.87, 13.725], [6.254, 0.265, 18.056], [2.142, 1.086, 15.873], [5.121, 3.194, 15.809], [9.542, 4.636, 21.645], [10.624, 0.378, 15.924], [9.382, 2.177, 15.791], [6.043, 9.888, 21.645], [1.993, 4.298, 15.472], [7.122, 2.804, 12.875], [4.293, 3.342, 21.273], [9.155, 8.41, 13.826], [8.571, 8.956, 16.75], [5.056, 2.93, 10.852], [10.577, 4.259, 18.13], [7.742, 10.268, 18.16], [6.133, 5.911, 18.097], [2.605, 6.569, 18.07], [7.058, 10.512, 12.292]]}, "run_times": ["melt and quench of 2 cells with the learned potential PET-MAD, 64 runs (152 atoms): 2,042 to 4,110 s each on 4 vCPUs (AMD EPYC, Intel Xeon).", "r²SCAN relaxation, 128 runs (152 atoms): 95 to 919 s each on 16 vCPUs (AMD EPYC, Intel Xeon).", "HSE06 single point, 4 runs (152 atoms): 384 to 696 s each on 16 vCPUs (AMD EPYC, Intel Xeon)."]}